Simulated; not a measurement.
{"formula": "ScHfIn", "space_group": "I4mm", "property": "plasma frequency and Fermi velocity", "method": {"name": "r²SCAN", "program": "The DFT code and BoltzTraP2 26.3.1", "known_error": "In our tests on 28 metals, its plasma frequencies missed the measured ones by 13% in the median and were mostly too high, most of all in the magnets Fe and FeSn, at 1.7 and 2.6 times the measured."}, "notes": ["BoltzTraP2 interpolated the bands from 264 irreducible k-points. The sums over the Fermi surface are at 300 K, without spin–orbit coupling. The plasma frequency is Drude's, unscreened. All electrons are taken to have one mean free path λ, which isn't calculated. Correlations that make electrons heavier are left out."], "structure": {"cell": {"a": 3.299, "c": 12.367}, "sites": [["Sc", "2a", 0, 0, 0], ["Hf", "2a", 0, 0, 0.3337], ["In", "2a", 0, 0, 0.6672]], "relaxed_in": "r²SCAN", "starting_structure": "a calculated one from the Alexandria database"}, "values": {"plasma_frequency_eV": 3.96, "rms_fermi_velocity_1e5_m_per_s": 4.63, "resistivity_times_mean_free_path_1e-16_ohm_m2": 16.0, "lowest_plasma_frequency_eV": 2.18, "highest_plasma_frequency_eV": 4.6, "resistivity_times_mean_free_path_along_best_axis_1e-16_ohm_m2": 12.4, "resistivity_times_mean_free_path_along_worst_axis_1e-16_ohm_m2": 38.9}, "ground_state": {"method": "r²SCAN", "program": "dft", "energy_above_hull_meV_per_atom": 72, "magnetic_order": "none"}, "notes_on_the_results": {"notes": ["The plasma frequency is 4.60 eV in the ab plane and 2.18 along c, with a root mean square of 3.96. On their own k-mesh, these sums have 0.63 states per eV and atom at the Fermi level.", "The resistivity times λ is 12.4 × 10⁻¹⁶ Ω m² in the ab plane and 38.9 along c, with a harmonic mean of 16.0."]}, "run_times": {"this_property": ["r²SCAN single point with band energies, 3 runs (3 atoms, 800 k-points): from 11 s (bands at 108 k-points) to 26 s (bands at 320 k-points) on 4 vCPUs (Intel Xeon), summing to 52 s.", "BoltzTraP2, band interpolation and Boltzmann transport, 2 runs (3 atoms, 2 bands): 5 s (108 irreducible k-points) and 5 s (264 irreducible k-points) on 4 vCPUs (AMD EPYC).", "Together these used 4.1 vCPU-minutes."]}}